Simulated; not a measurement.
{"formula": "Ba2Pt4In3Sb", "space_group": "P-4m2", "property": "electric field gradients and quadrupole couplings", "method": {"name": "r²SCAN", "program": "dft", "known_error": "These runs use's own PAW data, which differ from the ground state's."}, "notes": ["The gradients are for atoms at rest. Vzz is the tensor's principal value of largest size. A coupling is the size of eQVzz/h, for the isotope's tabulated quadrupole moment Q (Stone, IAEA, INDC(NDS)-0833, 2021). A site's number counts its element's sites in the structure's order.", "Spin–orbit coupling is left out, which can move the gradients at and beside Pt, In and Sb. In our tests it moved some heavy elements' by next to nothing, and Bi's in Bi₂Se₃ by over half."], "caution": "Some of these results are doubtful; see the notes after them.", "structure": {"cell": {"a": 4.835, "c": 10.458}, "sites": [["Ba", "2g", 0, 0.5, 0.2394], ["Pt", "1a", 0, 0, 0], ["Pt", "1b", 0.5, 0.5, 0], ["Pt", "2g", 0, 0.5, 0.6192], ["In", "1c", 0.5, 0.5, 0.5], ["In", "2g", 0, 0.5, 0.8797], ["Sb", "1d", 0, 0, 0.5]], "relaxed_in": "r²SCAN", "starting_structure": "a calculated one from the Alexandria database"}, "values": {"sites": {"Ba": {"Vzz_1e21_V_per_m2": 0.68, "asymmetry": 0.46, "isotope": "137Ba", "quadrupole_coupling_size_MHz": 3.88, "highest_NQR_line_MHz": 2.01}, "Pt1": {"Vzz_1e21_V_per_m2": 20.3, "asymmetry": 0.0, "Vzz_axis": "along c"}, "Pt2": {"Vzz_1e21_V_per_m2": 20.1, "asymmetry": 0.0, "Vzz_axis": "along c"}, "Pt3": {"Vzz_1e21_V_per_m2": 16.5, "asymmetry": 0.22, "Vzz_axis": "at right angles to c"}, "In1": {"Vzz_1e21_V_per_m2": null}, "In2": {"Vzz_1e21_V_per_m2": -6.74, "asymmetry": 0.06, "isotope": "115In", "quadrupole_coupling_size_MHz": 126, "highest_NQR_line_MHz": 21.0}, "Sb": {"Vzz_1e21_V_per_m2": -10.9, "asymmetry": 0.0, "isotope": "121Sb", "quadrupole_coupling_size_MHz": 144, "highest_NQR_line_MHz": 43.1}}}, "ground_state": {"method": "r²SCAN", "program": "dft", "energy_above_hull_meV_per_atom": 23, "magnetic_order": "none"}, "notes_on_the_results": {"notes": ["In 10²¹ V/m², Vzz comes out as +0.21 (asymmetry 0.00) at In1. That isn't given as a value, since it changes much with the k-points.", "By Löwdin's projections in the DFT code, Pt1's d orbitals hold 9.18 electrons, and dxy + dx²−y² − (dxz + dyz)/2 − dz² is −0.06, with z along the axis of Vzz; Pt2's d orbitals hold 9.18 electrons, and dxy + dx²−y² − (dxz + dyz)/2 − dz² is −0.06, with z along the axis of Vzz; Pt3's d orbitals hold 9.10 electrons, and dxy + dx²−y² − (dxz + dyz)/2 − dz² is +0.03, with z along the axis of Vzz. These counts move charge from anions to cations, so they compare only between sites with like neighbours, and to about 0.03 electron. A positive imbalance makes Vzz more positive, but uneven p orbitals, which aren't counted, often outweigh it.", "The gradient at Pt1, Pt2 and Pt3 is what is left of large parts that cancel.", "At Ba, In2 and Sb, a coarser mesh of k-points may change the gradient by up to a quarter, or by 0.04 × 10²¹ V/m² where it is small.", "We haven't compared a gradient at Pt1, Pt2 and Pt3 with measurement, so the known error doesn't cover it."]}, "run_times": {"this_property": ["r²SCAN single point with electric field gradients (10 atoms, 1,620 k-points): 67 s on 4 vCPUs (Intel Xeon).", "r²SCAN single point with electric field gradients on a coarser k-mesh as a check (10 atoms, 768 k-points): 86 s on 4 vCPUs (Intel Xeon).", "r²SCAN single point (10 atoms, 384 k-points): 52 s on 4 vCPUs (AMD EPYC).", "Together these used 14 vCPU-minutes."]}}